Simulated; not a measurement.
{"title": "Ir dissolved in Nb₄N₃", "series": ["Guests in Nb₄N₃, between the sites", "Guests in Nb₄N₃, on the N site", "Guests in Nb₄N₃, on the Nb site", "Ir in conducting nitrides, between the sites", "Ir in conducting nitrides, on a metal's site", "Ir in conducting nitrides, on a non-metal's site"], "method": "Plane-wave PAW DFT in our DFT code, in a neutral periodic cell of the ideal crystal, of fixed size, at 0 K, with no zero-point energy or spin–orbit coupling. The learned potential PET-OMat-S 1.0 proposed starting structures, and gives none of the values. r²SCAN relaxed them with quicker settings: a 2×2×2 k-mesh, a smearing of 0.2 eV, coarser grids, larger cores for a host's late metals, and plane waves that fade out around 390 eV. r²SCAN's energies are single points at those structures, on a 6×6×6 mesh (interpolated from a coarser one) with that cutoff at 570 eV and a search for lower electronic and magnetic states, and are extrapolated from a smearing of 0.1 eV to none. PBEsol, RPBE and optB86b-vdW gave single points on the coarse mesh, with spin only where r²SCAN has moments and with those structures stretched to each one's own lattice, and take r²SCAN's correction for the mesh.", "definitions": "A solution energy is that of putting one guest atom in the crystal, and is positive where that costs energy. The guest comes from face-centred cubic Ir. A removed host atom goes to a reservoir at either of two limits. Each is where the host meets that pure element (body-centred cubic Nb; N₂ gas) or, if that comes first, where the other element's vacancies cost nothing. Each method has its own limits, which are named as in r²SCAN. These are outer bounds, which ignore antisites, the host's other compounds and any that the guest would form. A relaxation volume is by how much the defect would swell the crystal at a fixed shape (which the bulk modulus also assumes), from the cell's pressure. The strain energy is roughly what that swelling would take off the solution energy, and hasn't been taken off. A route's highest saddle includes the making of any vacancy, and so is its activation energy in equilibrium, along its easiest direction. Routes and sites that aren't listed aren't compared, and may be lower.", "known_errors": "These solution energies haven't been checked against measurements. Interstitials' barriers in compounds haven't been checked against measurements. In compounds, activation energies were on average 51% off the measured ones, and 9 of 10 were too high. That misses our mark for the values. In tests, a final mesh 1.6 times as dense moved 9 solution energies by 0.03 eV on average (0.9% of their size, and 0.06 eV at most). Cells of twice the size moved 15 solution energies by 0.05 eV on average (1.4% of their size, and 0.19 eV at most). VASP in our DFT code's place moved 9 solution energies by 0.01 eV on average (0.3% of their size, and 0.03 eV at most).", "doubts": ["Some of these results are doubtful; see the notes after them."], "host": {"name": "Nb₄N₃", "structure": "Nb₄N₃ type, which is rock salt with ordered vacancies on a quarter of the nitrogen sites", "space_group": "I4/mmm (139)", "r²SCAN lattice constants, Å": [4.396, 4.396, 8.615], "r²SCAN bulk modulus, GPa": 299, "supercell": "112 sites, at least 12.31 Å from their images", "formation energy, eV per atom": {"r²SCAN": -1.13, "PBEsol": -1.17, "RPBE": -0.84, "optB86b-vdW": -1.16}, "r²SCAN mean Bader charges, e": {"Nb": 1.36, "N": -1.82}, "r²SCAN chemical potentials, in eV from the pure elements'": {"Nb-rich (where N vacancies cost nothing)": {"Nb": -0.1, "N": -2.51}, "N-rich (where Nb vacancies cost nothing)": {"Nb": -1.73, "N": -0.34}}}, "sites": {"on the Nb site": {"solution energy, eV": {"against pure Nb": {"r²SCAN": 3.19, "PBEsol": 3.18, "RPBE": 3.07, "optB86b-vdW": 3.14}, "Nb-rich (where N vacancies cost nothing)": {"r²SCAN": 3.09, "PBEsol": 3.16, "RPBE": 3.0, "optB86b-vdW": 3.13}, "N-rich (where Nb vacancies cost nothing)": {"r²SCAN": 1.46, "PBEsol": 1.13, "RPBE": 1.63, "optB86b-vdW": 1.12}}, "agreement": "r²SCAN, PBEsol, RPBE and optB86b-vdW put its value against pure Nb from 3.07 to 3.19 eV, a spread of 4% of r²SCAN's value.", "in r²SCAN": {"guest's nearest atoms' distances, Å": {"N": [2.09, 2.09, 2.15, 2.15]}, "guest's Bader charge, e": 0.13, "guest's Bader volume, Å³": 16.8, "guest's moment, μB": 0.0, "relaxation volume, Å³": -2.1, "those distances in the perfect crystal, Å": {"N": [2.15, 2.15, 2.2, 2.2]}, "guest's distance from the site, Å": 0.01, "largest move of a host atom, Å": 0.06, "strain energy of the fixed cell, eV": 0.0, "atoms around the guest (x y z from it, Å)": "N 0.00 -0.01 -2.09; N 0.00 -0.01 2.09; N 2.15 -0.01 0.00; N -2.15 -0.01 0.00; Nb 0.00 2.17 -2.11; Nb 0.00 2.17 2.11; Nb 0.00 -2.18 2.11; Nb 0.00 -2.18 -2.11; Nb 2.20 2.16 0.00; Nb -2.20 2.16 0.00; Nb 2.20 -2.18 0.00; Nb -2.20 -2.18 0.00; Nb 2.21 -0.01 2.28; Nb 2.21 -0.01 -2.28; Nb -2.21 -0.01 2.28; Nb -2.21 -0.01 -2.28", "each Wyckoff site's energy over the lowest, with the quicker settings, eV": [["4c", 0.0], ["4e", 0.38]]}}, "on the N site": {"solution energy, eV": {"against pure N": {"r²SCAN": 7.02, "PBEsol": 7.28, "RPBE": 6.17, "optB86b-vdW": 7.03}, "Nb-rich (where N vacancies cost nothing)": {"r²SCAN": 4.51, "PBEsol": 4.57, "RPBE": 4.32, "optB86b-vdW": 4.34}, "N-rich (where Nb vacancies cost nothing)": {"r²SCAN": 6.68, "PBEsol": 7.28, "RPBE": 6.15, "optB86b-vdW": 7.03}}, "agreement": "r²SCAN, PBEsol, RPBE and optB86b-vdW put its value against pure N from 6.17 to 7.28 eV, a spread of 16% of r²SCAN's value.", "in r²SCAN": {"guest's nearest atoms' distances, Å": {"Nb": [2.4, 2.4, 2.4, 2.4, 2.5, 2.5], "N": [3.12, 3.12, 3.12, 3.12]}, "guest's Bader charge, e": -1.68, "guest's Bader volume, Å³": 19.3, "guest's moment, μB": 0.0, "relaxation volume, Å³": 16.2, "those distances in the perfect crystal, Å": {"Nb": [2.2, 2.2, 2.2, 2.2, 2.23, 2.23]}, "guest's distance from the site, Å": 0.0, "largest move of a host atom, Å": 0.27, "strain energy of the fixed cell, eV": 0.18, "atoms around the guest (x y z from it, Å)": "Nb 0.00 2.40 0.00; Nb -2.40 0.00 0.00; Nb 2.40 0.00 0.00; Nb 0.00 -2.40 0.00; Nb 0.00 0.00 2.50; Nb 0.00 0.00 -2.50; N 0.00 -2.22 2.19; N 0.00 2.22 2.19; N -2.22 0.00 2.19; N 2.22 0.00 2.19; N 2.22 0.00 -2.20; N -2.22 0.00 -2.20; N 0.00 2.22 -2.20; N 0.00 -2.22 -2.20", "each Wyckoff site's energy over the lowest, with the quicker settings, eV": [["2a", 0.0], ["4d", 0.03]]}}, "added, as an interstitial": {"solution energy, eV": {"r²SCAN": 4.57, "PBEsol": 4.7, "RPBE": 4.46, "optB86b-vdW": 4.47}, "agreement": "r²SCAN, PBEsol, RPBE and optB86b-vdW put it from 4.46 to 4.70 eV, a spread of 5% of r²SCAN's value.", "in r²SCAN": {"form": "The guest lies off the sites, 2.08 Å from the nearest.", "guest's nearest atoms' distances, Å": {"Nb": [2.34, 2.34, 2.47, 2.47, 2.47, 2.47]}, "guest's Bader charge, e": -1.41, "guest's Bader volume, Å³": 18.1, "guest's moment, μB": 0.0, "relaxation volume, Å³": 17.5, "atoms around the guest (x y z from it, Å)": "Nb 0.00 -0.01 -2.34; Nb 0.00 0.01 2.34; Nb 2.47 0.00 0.00; Nb 0.00 -2.47 0.00; Nb 0.00 2.47 0.00; Nb -2.47 0.00 0.00; N 0.00 2.22 -2.17; N 2.22 0.00 -2.17; N 2.22 0.00 2.17; N -2.23 0.00 2.17; N 0.00 2.23 2.17; N 0.00 -2.22 2.17; N -2.23 0.00 -2.17; N 0.00 -2.23 -2.17; N 2.22 2.22 0.00; N -2.22 2.22 0.00; N 2.22 -2.22 0.00; N -2.22 -2.22 0.00", "strain energy of the fixed cell, eV": 0.22}}}, "compared": {"Nb-rich (where N vacancies cost nothing)": {"lowest of these sites": {"r²SCAN": "Nb site", "PBEsol": "Nb site", "RPBE": "Nb site", "optB86b-vdW": "Nb site"}, "each route's highest saddle over the guest on its lowest site, eV": {"as an interstitial": {"r²SCAN": 4.9, "PBEsol": 4.89, "RPBE": 4.49, "optB86b-vdW": 4.68}, "by Nb vacancies": {"r²SCAN": 4.72, "PBEsol": 5.27, "RPBE": 4.28, "optB86b-vdW": 5.03}}, "lowest of these routes": {"r²SCAN": "by Nb vacancies", "PBEsol": "as an interstitial", "RPBE": "by Nb vacancies", "optB86b-vdW": "as an interstitial"}}, "N-rich (where Nb vacancies cost nothing)": {"lowest of these sites": {"r²SCAN": "Nb site", "PBEsol": "Nb site", "RPBE": "Nb site", "optB86b-vdW": "Nb site"}, "each route's highest saddle over the guest on its lowest site, or in a pair with a vacancy where that lies lower, eV": {"as an interstitial": {"r²SCAN": 7.18, "PBEsol": 7.42, "RPBE": 6.58, "optB86b-vdW": 7.34}, "by Nb vacancies": {"r²SCAN": 3.74, "PBEsol": 3.73, "RPBE": 3.62, "optB86b-vdW": 3.65}}, "such a pair's depth under the lowest site, with its vacancy paid for and with no clusters, eV": {"on Nb sites": {"r²SCAN": 0.65, "PBEsol": 0.49, "RPBE": 0.71, "optB86b-vdW": 0.64}}, "lowest of these routes": {"r²SCAN": "by Nb vacancies", "PBEsol": "by Nb vacancies", "RPBE": "by Nb vacancies", "optB86b-vdW": "by Nb vacancies"}}}, "notes_on_the_results": {"doubts": ["The route by Nb vacancies has doubts, which its own record lists."]}, "run_times": ["r²SCAN relaxation of the perfect supercell, in our DFT code (112 atoms): 61 s on 16 vCPUs (AMD EPYC).", "r²SCAN single points at the full cutoff, on the fine mesh with a search for lower electronic states, and on the coarse mesh, in our DFT code, 7 runs (112 to 113 atoms): 46 to 53 s each on one H100.", "single points in PBEsol, RPBE, optB86b-vdW, in our DFT code, 4 runs (112 to 113 atoms): 11 to 30 s each on one H100.", "relaxations of a reference crystal or molecule in each functional, in our DFT code, 8 runs (1 to 7 atoms): 7 to 184 s each on 8 vCPUs (AMD EPYC, AMD EPYC 9755).", "a search for single sites' forms with the learned potential PET-OMat-S 1.0, which only proposes structures, 2 runs (112 atoms): 151 to 188 s each on 4 vCPUs (AMD EPYC).", "r²SCAN relaxations of one site, in our DFT code, 2 runs (112 atoms): 454 to 1,082 s each on 8 vCPUs (AMD EPYC 9755).", "a search for forms and paths with the learned potential PET-OMat-S 1.0, which only proposes structures, 2 runs (113 atoms): 1,216 to 2,703 s each on 8 vCPUs (AMD EPYC).", "a stretch of the search for the lowest path, which is many r²SCAN relaxations and elastic bands, in our DFT code, 3 runs (113 atoms): 481 to 691 s each on one H100.", "a search for forms and paths with the learned potential PET-MAD-S 1.6, which only proposes structures (113 atoms): 3,254 s on 8 vCPUs (AMD EPYC)."]}